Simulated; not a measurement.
{"formula": "BaIn2Sb2", "space_group": "P6_3/mmc", "property": "electric field gradients and quadrupole couplings", "method": {"name": "r²SCAN+rVV10", "program": "dft", "known_error": "In our tests on 74 crystals, 83 quadrupole couplings of various elements lay typically 10% from the measured ones, and within 25% four times in five, though small ones can be far off."}, "notes": ["The gradients are for atoms at rest. Vzz is the tensor's principal value of largest size. A coupling is the size of eQVzz/h, for the isotope's tabulated quadrupole moment Q (Stone, IAEA, INDC(NDS)-0833, 2021).", "Spin–orbit coupling is left out, which can move the gradients at and beside In and Sb. In our tests it moved some heavy elements' by next to nothing, and Bi's in Bi₂Se₃ by over half.", "The remaining notes are on the crystal's structure and ground state.", "The ground state's two gaps alone don't show whether spin–orbit coupling has inverted the bands."], "caution": "The crystal's structure or ground state is in some doubt; see the notes after the results.", "values": {"sites": {"Ba": {"Vzz_1e21_V_per_m2": 1.05, "asymmetry": 0.0, "isotope": "137Ba", "quadrupole_coupling_size_MHz": 6.02, "highest_NQR_line_MHz": 3.01}, "In": {"Vzz_1e21_V_per_m2": -8.72, "asymmetry": 0.0, "isotope": "115In", "quadrupole_coupling_size_MHz": 163, "highest_NQR_line_MHz": 27.1}, "Sb": {"Vzz_1e21_V_per_m2": -13.2, "asymmetry": 0.0, "Vzz_axis": "along c", "isotope": "121Sb", "quadrupole_coupling_size_MHz": 173, "highest_NQR_line_MHz": 52.0}}}, "structure": {"cell": {"a": 4.61, "c": 19.187}, "sites": [["Ba", "2a", 0, 0, 0], ["In", "4f", "1/3", "2/3", 0.1773], ["Sb", "4f", "1/3", "2/3", 0.6172]], "relaxed_in": "r²SCAN+rVV10", "starting_structure": "a calculated one, made by putting other elements into a structure from the Materials Project or the Crystallography Open Database and relaxing it with the learned potential PET-OMat"}, "ground_state": {"method": "r²SCAN+rVV10", "program": "dft", "energy_above_hull_meV_per_atom": 0, "magnetic_order": "none"}, "notes_on_the_results": {"notes": ["By Löwdin's projections, Sb's p orbital along the axis of Vzz holds 1.33 electrons, and the two across it 1.17 each on average. These counts move charge from anions to cations, so they compare only between sites with like neighbours, and to about 0.03 electron. In our tests an imbalance of under 0.2 electron followed the gradient poorly.", "The remaining notes are on the crystal's structure and ground state.", "The ground state's bands, in r²SCAN+rVV10, touch or overlap only slightly, and that functional can close a real gap."]}, "run_times": {"this_property": ["r²SCAN+rVV10 single point with electric field gradients (10 atoms, 128 k-points): 17 s on 4 vCPUs (AMD EPYC).", "r²SCAN+rVV10 single point (10 atoms, 128 k-points): 24 s on 4 vCPUs (AMD EPYC).", "Together these used 2.7 vCPU-minutes."]}}